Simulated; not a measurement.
{"formula": "BaMoRuP2", "space_group": "I-4m2", "property": "Mössbauer parameters", "of": {"nucleus": "99Ru"}, "method": {"name": "r²SCAN", "program": "dft", "known_error": "In our tests its isomer shifts missed 11 measured ones by 0.06 mm/s on average, of a range of 1.9."}, "notes": ["The parameters are for atoms at rest. Velocities are for the γ ray of 89.4 keV. The coupling is eQVzz, for the excited level's tabulated quadrupole moment Q of +231 mb (Stone, IAEA, INDC(NDS)-0833, 2021).", "The hyperfine field rests on the calculated magnetic order, leaves out its orbital and dipolar parts, which can be as large, and isn't given as a value. In our tests on two oxides, with parallel spins, it was 0.9 and 2.9 times the measured one.", "The isomer shift is against Ru metal, from the density at the nucleus by a straight line that is fitted to the measured shifts of 11 sites. Four of those are complex ions, which we calculated in salts of our own choice. We haven't compared this nucleus's calculated couplings with measured ones.", "The gradients are those of the magnetic state, whose order, uneven filling of the orbitals or slight distortion can give a site a gradient or an asymmetry that the structure's symmetry forbids.", "The remaining notes are on the crystal's structure and ground state.", "r²SCAN can give a metal moments that are too large, or that the real one lacks, and can choose the wrong order."], "caution": "The crystal's structure or ground state is in some doubt; see the notes after the results.", "values": {"sites": {"Ru": {"isomer_shift_mm_per_s": -0.41, "quadrupole_coupling_mm_per_s": 0.58, "Vzz_1e21_V_per_m2": 7.44, "asymmetry": 0, "Vzz_axis": "along c", "contact_hyperfine_field_T": null}}}, "structure": {"cell": {"a": 4.044, "c": 12.646}, "sites": [["Ba", "2a", 0, 0, 0], ["Mo", "2c", 0, 0.5, 0.25], ["Ru", "2d", 0, 0.5, 0.75], ["P", "4e", 0, 0, 0.3489]], "relaxed_in": "r²SCAN", "starting_structure": "a calculated one from the Alexandria database"}, "ground_state": {"method": "r²SCAN", "program": "dft", "energy_above_hull_meV_per_atom": 91, "magnetic_order": "antiferromagnetic", "kind_of_order_is_decided_in_this_method": false}, "notes_on_the_results": {"notes": ["At Ru the calculation gives a contact hyperfine field of size 5.2 T.", "By Löwdin's projections, Ru's d orbitals hold 7.44 electrons, and dxy + dx²−y² − (dxz + dyz)/2 − dz² is −0.16, with z along the axis of Vzz. These counts move charge from anions to cations, so they compare only between sites with like neighbours, and to about 0.03 electron. A positive imbalance makes Vzz more positive, but uneven p orbitals, which aren't counted, often outweigh it.", "The remaining notes are on the crystal's structure and ground state.", "The magnetic order is undecided, since the lowest states are too close to rank with confidence."]}, "run_times": {"this_property": ["r²SCAN single point with electric field gradients, 2 runs (10 atoms, spin-polarised): 43 s (968 k-points) and 98 s (1,960 k-points) on 16 vCPUs (Intel Xeon).", "r²SCAN single point (10 atoms, 432 k-points, spin-polarised): 62 s on 16 vCPUs (Intel Xeon).", "Together these used 54 vCPU-minutes."]}}